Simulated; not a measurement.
{"formula": "SiO2", "space_group": "Cmcm", "property": "elastic stiffness", "method": {"name": "r²SCAN, from the stresses under small strains with the atoms relaxed, at 0 K", "program": "dft", "known_error": "In our tests of r²SCAN on semiconductors and insulators without moments, the bulk modulus was typically 6% from the measured one (167 crystals), and the shear modulus 4%, mostly too high (57)."}, "notes": ["The remaining notes are on the crystal's structure and ground state.", "The gap in r²SCAN is typically 20 to 30% too narrow, by our tests."], "caution": "Some of these results are doubtful; see the notes after them.", "values": {"bulk_modulus_GPa": null, "shear_modulus_GPa": null, "young_modulus_GPa": null, "poisson_ratio": null, "elastically_stable": null, "elastic_constants_GPa": null, "density_g_per_cm3": 1.83}, "measured": ["Measured on SiO2 (phase not stated): density 2.66 g/cm³ (298 K).", "Measured on SiO2 (amorphous, fused silica): density 2.21 g/cm³ (298 K).", "Measured on SiO2 (hexagonal): density 2650 kg/m³ (298 K)."], "structure": {"cell": {"a": 14.033, "b": 17.789, "c": 5.235}, "sites": [["Si", "4c", 0, 0.1221, 0.25], ["Si", "4c", 0, 0.7731, 0.25], ["Si", "8g", 0.2044, 0.0483, 0.25], ["Si", "8g", 0.2063, 0.7108, 0.25], ["O", "8d", 0.25, 0.25, 0], ["O", "8e", 0.2296, 0, 0], ["O", "8f", 0, 0.1743, 0.5002], ["O", "8g", 0.0923, 0.7197, 0.25], ["O", "8g", 0.0925, 0.0689, 0.25], ["O", "8g", 0.2312, 0.6229, 0.25]], "relaxed_in": "r²SCAN", "starting_structure": "a calculated one from the Materials Project"}, "ground_state": {"method": "r²SCAN", "program": "dft", "energy_above_hull_meV_per_atom": 20, "magnetic_order": "none"}, "notes_on_the_results": {"notes": ["A strain of about 1% moves atoms by up to 0.41 Å, too far for the stresses to be taken as linear in it, so there are no reliable elastic constants. The crystal is very soft along that motion, or unstable. Atoms of the site O2, counting that element's sites in the structure's order, move furthest, one of them roughly along [01−2], under the strain ε₂ = −1%, ε₅ = +1.5% (x along a and y in the plane of a and b).", "A linear fit to the stresses all the same gives, in GPa, C₁₁ = 134, C₁₂ = 48.3, C₁₃ = 31.1, C₂₂ = 105, C₂₃ = 37.7, C₃₃ = 177, C₄₄ = 45.8, C₅₅ = 0.4, C₆₆ = 38.2 (atoms relaxed under strains of about 1%, x along a and y in the plane of a and b). Hill's mean of those gives a bulk modulus of 71.4 GPa and a shear modulus of 19.5 GPa. These numbers may be far off, and don't count as results.", "The remaining notes are on the crystal's structure and ground state.", "The crystal lies 20 meV per atom above another structure of this formula, a measured one (COD 9005017) in space group P3_221."]}, "run_times": {"this_property": ["r²SCAN relaxation in a fixed cell for the elastic constants, 6 runs (36 atoms, 40 k-points): from 39 s (9 steps) to 54 s (10 steps) on 16 vCPUs (AMD EPYC), summing to 4.3 min."]}}